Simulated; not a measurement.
{"formula": "YCu", "space_group": "Cmcm", "property": "electric field gradients and quadrupole couplings", "method": {"name": "r²SCAN", "program": "dft", "known_error": "In our tests on 74 crystals, 83 quadrupole couplings of various elements lay typically 10% from the measured ones, and within 25% four times in five, though small ones can be far off."}, "notes": ["The gradients are for atoms at rest. Vzz is the tensor's principal value of largest size. A coupling is the size of eQVzz/h, for the isotope's tabulated quadrupole moment Q (Stone, IAEA, INDC(NDS)-0833, 2021)."], "caution": "Some of these results are doubtful; see the notes after them.", "structure": {"cell": {"a": 3.755, "b": 10.236, "c": 4.483}, "sites": [["Y", "4c", 0, 0.1392, 0.25], ["Cu", "4c", 0, 0.4299, 0.25]], "relaxed_in": "r²SCAN", "starting_structure": "a calculated one from the Alexandria database"}, "values": {"sites": {"Y": {"Vzz_1e21_V_per_m2": 3.24, "asymmetry": 0.41}, "Cu": {"Vzz_1e21_V_per_m2": -5.17, "asymmetry": 0.18, "Vzz_axis": "along c", "isotope": "63Cu", "quadrupole_coupling_size_MHz": 27.5, "highest_NQR_line_MHz": 13.8}}}, "ground_state": {"method": "r²SCAN", "program": "dft", "energy_above_hull_meV_per_atom": 11, "magnetic_order": "none"}, "notes_on_the_results": {"notes": ["By Löwdin's projections, Cu's d orbitals hold 9.69 electrons, and dxy + dx²−y² − (dxz + dyz)/2 − dz² is 0.00, with z along the axis of Vzz. These counts move charge from anions to cations, so they compare only between sites with like neighbours, and to about 0.03 electron. A positive imbalance makes Vzz more positive, but uneven p orbitals, which aren't counted, often outweigh it.", "At Y, a coarser mesh of k-points may change the gradient by up to a quarter, or by 0.04 × 10²¹ V/m² where it is small.", "The remaining notes are on the crystal's structure and ground state.", "The crystal lies 11 meV per atom above another structure of this formula, one from the Materials Project in space group Pnma."]}, "run_times": {"this_property": ["r²SCAN single point with electric field gradients, 2 runs (4 atoms): 13 s (4,680 k-points) and 36 s (11,520 k-points) on 16 vCPUs (Intel Xeon).", "r²SCAN single point (4 atoms, 2,700 k-points): 42 s on 4 vCPUs (Intel Xeon).", "Together these used 16 vCPU-minutes."]}}